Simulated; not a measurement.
{"material": "NiAl(110) on Mo₅Si₃(101) (W₅Si₃ structure)", "family": "metal films on silicides and a germanide", "design": {"metal": "NiAl(110)", "substrate": "Mo5Si3(101)"}, "interface": "NiAl(110) on Mo₅Si₃(101) (W₅Si₃ structure)", "metal_structure": "caesium chloride", "model": "A clean film on a clean face, at 0 K. It is strained to a common cell with at least six of its atoms to a layer, and never to a smaller one or a multiple of that, even where the two lattices match, so it usually meets the face at many different sites. The work of adhesion is the work to part them, or twice the metal's surface energy if that is less. The contact angle follows from it by the Young–Dupré equation.", "method": "r²SCAN+rVV10 with PAW at 450 eV, in the DFT code. The learned potential PET-MAD searched for the face's reconstruction and the film's placing, and DFT relaxed the lowest that it found, with the ceramic's lower half held and the film's outer layers rigid. There is no dipole correction. Each material's crystal and surface energy, and an insulator's band edges, were calculated once beforehand, and aren't among this design's timed runs.", "check_against_measurements": {"summary": "No measurement of wetting was found for these crystals, so the values are unchecked. On insulating oxides and halides, the same method's changes were 0.73 J/m² off, against 0.84 for predicting none.", "properties": {}}, "warnings": ["The film is perfectly ordered, and none of its elements is let gather at a face. Its contact angle is only formal."], "work_of_adhesion_J_per_m2": 3.44, "work_to_part_J_per_m2": 3.44, "work_to_part_before_sides_relax_J_per_m2": 4.07, "work_to_part_by_PET_MAD_J_per_m2": 2.83, "given_back_as_sides_relax_J_per_m2": {"film": 0.47, "ceramic": 0.16}, "contact_angle_degrees": 44, "metal_surface_energy_J_per_m2": 2.0, "ceramic_surface_energy_mean_of_both_faces_J_per_m2": 2.74, "first_layer_above_highest_ceramic_atom_angstrom": 1.8, "first_layer_to_nearest_ceramic_atom": {"Al–Mo": {"least_angstrom": 2.42, "mean_angstrom": 2.75, "film_atoms": 9, "film_atoms_near_the_least": 5, "near_means_within_angstrom": 0.35}, "Al–Si": {"least_angstrom": 2.52, "mean_angstrom": 2.94, "film_atoms": 9, "film_atoms_near_the_least": 6, "near_means_within_angstrom": 0.35}, "Ni–Mo": {"least_angstrom": 2.27, "mean_angstrom": 2.7, "film_atoms": 9, "film_atoms_near_the_least": 3, "near_means_within_angstrom": 0.35}, "Ni–Si": {"least_angstrom": 2.32, "mean_angstrom": 2.77, "film_atoms": 9, "film_atoms_near_the_least": 6, "near_means_within_angstrom": 0.35}}, "in_the_top_angstrom_of_a_cell_of_the_bare_face": "4 Mo and 3 Si", "area_angstrom2": 103.9, "film_principal_strains": [0.0665, -0.0624], "angle_as_laid_between_film_shortest_in_plane_bond_and_face_shortest_repeat_degrees": 0.0, "k_mesh": [4, 2, 1], "crystals": ["Mo₅Si₃ is indexed in I4/mcm, with a = 9.626 Å, c = 4.884 Å, as DFT relaxed it. It started from the Crystallography Open Database's entry 1537674, which PET-MAD relaxed first.", "NiAl is indexed in Pm-3m, with a = 2.857 Å, as DFT relaxed it. It started from the Crystallography Open Database's entry 9008802, which PET-MAD relaxed first."], "structure_relaxed_by_PET_MAD": {"cell_angstrom": [[7.231, 0.0, 0.0], [-1.649, 14.369, 0.0], [0.0, 0.0, 26.465]], "elements": ["Mo", "Mo", "Si", "Si", "Mo", "Mo", "Mo", "Mo", "Si", "Si", "Mo", "Mo", "Si", "Si", "Mo", "Mo", "Mo", "Mo", "Si", "Si", "Mo", "Mo", "Mo", "Mo", "Si", "Si", "Mo", "Mo", "Si", "Si", "Mo", "Mo", "Mo", "Mo", "Si", "Si", "Mo", "Mo", "Mo", "Mo", "Si", "Si", "Mo", "Mo", "Si", "Si", "Mo", "Mo", "Mo", "Mo", "Si", "Si", "Mo", "Mo", "Mo", "Mo", "Si", "Si", "Mo", "Mo", "Si", "Si", "Mo", "Mo", "Al", "Al", "Al", "Al", "Al", "Al", "Al", "Al", "Al", "Ni", "Ni", "Ni", "Ni", "Ni", "Ni", "Ni", "Ni", "Ni", "Al", "Al", "Al", "Al", "Al", "Al", "Al", "Al", "Al", "Ni", "Ni", "Ni", "Ni", "Ni", "Ni", "Ni", "Ni", "Ni", "Al", "Al", "Al", "Al", "Al", "Al", "Al", "Al", "Al", "Ni", "Ni", "Ni", "Ni", "Ni", "Ni", "Ni", "Ni", "Ni", "Al", "Al", "Al", "Al", "Al", "Al", "Al", "Al", "Al", "Ni", "Ni", "Ni", "Ni", "Ni", "Ni", "Ni", "Ni", "Ni"], "positions_angstrom": [[0.215, 2.797, 5.5], [-0.61, 9.981, 5.5], [3.582, 5.387, 5.701], [2.758, 12.571, 5.701], [5.658, 6.907, 6.023], [4.833, 14.091, 6.023], [1.06, 5.315, 5.846], [0.235, 12.499, 5.846], [5.086, 1.884, 5.702], [4.262, 9.068, 5.702], [2.802, 2.996, 6.24], [1.978, 10.18, 6.24], [1.584, 0.743, 6.118], [0.76, 7.928, 6.118], [5.663, 4.274, 6.687], [4.839, 11.458, 6.687], [3.82, 0.226, 7.247], [2.996, 7.41, 7.247], [0.738, 3.684, 7.829], [-0.086, 10.868, 7.829], [6.723, 1.484, 7.934], [5.898, 8.668, 7.934], [0.332, 6.184, 8.036], [-0.492, 13.368, 8.036], [4.383, 2.569, 8.097], [3.559, 9.754, 8.097], [2.993, 4.809, 8.265], [2.168, 11.994, 8.265], [4.981, 6.298, 8.513], [4.156, 13.482, 8.513], [2.007, 1.771, 8.852], [1.182, 8.956, 8.852], [5.88, 4.128, 9.52], [5.069, 11.301, 9.495], [2.066, 6.808, 9.909], [1.255, 13.985, 9.916], [4.912, 1.115, 10.112], [4.072, 8.302, 10.117], [-0.492, 6.867, 10.351], [-1.307, 14.094, 10.301], [3.511, 3.315, 10.276], [2.674, 10.492, 10.283], [1.204, 4.422, 10.377], [0.369, 11.607, 10.391], [-0.061, 2.211, 10.582], [-0.884, 9.395, 10.594], [4.058, 5.73, 11.018], [3.264, 12.888, 10.976], [2.221, 1.617, 11.73], [1.376, 8.855, 11.757], [6.09, 5.234, 12.5], [5.477, 12.317, 12.088], [5.024, 2.9, 12.23], [4.202, 10.094, 12.214], [6.802, 0.495, 12.548], [5.876, 7.739, 12.544], [2.779, 4.071, 12.538], [2.031, 11.349, 12.629], [1.344, 6.185, 12.469], [0.581, 13.395, 12.511], [4.343, 0.419, 12.653], [3.404, 7.691, 12.821], [0.341, 3.267, 12.868], [-0.382, 10.423, 12.997], [5.556, 1.8, 14.694], [7.646, 3.403, 15.29], [4.845, 6.572, 14.815], [9.709, 5.013, 14.858], [7.199, 8.194, 14.747], [4.275, 11.387, 14.696], [9.386, 9.734, 14.625], [6.379, 13.032, 14.71], [10.372, 0.174, 14.879], [5.557, -0.576, 14.823], [8.182, 1.115, 14.581], [5.198, 4.154, 14.767], [10.265, 2.691, 14.418], [7.192, 5.766, 14.606], [4.663, 8.996, 14.721], [9.576, 7.364, 14.869], [6.776, 10.632, 15.276], [8.881, 12.1, 14.837], [6.807, 0.251, 16.784], [9.085, 1.782, 16.856], [6.179, 5.036, 16.881], [11.23, 3.389, 16.784], [8.407, 6.569, 16.856], [5.574, 9.781, 16.975], [10.684, 8.187, 16.857], [7.971, 11.403, 17.019], [10.132, 12.98, 16.863], [11.567, 0.998, 16.84], [6.395, 2.62, 17.019], [10.949, 5.792, 16.842], [8.832, 4.186, 17.053], [5.964, 7.425, 16.866], [10.382, 10.589, 16.802], [8.234, 8.97, 16.832], [5.367, 12.213, 16.848], [9.223, -0.586, 16.881], [5.382, 1.815, 18.945], [7.609, 3.411, 18.945], [4.832, 6.604, 18.945], [9.836, 5.008, 18.945], [7.06, 8.201, 18.945], [4.283, 11.394, 18.945], [9.287, 9.797, 18.945], [6.51, 12.99, 18.945], [10.386, 0.218, 18.945], [5.657, -0.58, 18.945], [7.884, 1.016, 18.945], [5.107, 4.21, 18.945], [10.111, 2.613, 18.945], [7.334, 5.806, 18.945], [4.558, 8.999, 18.945], [9.562, 7.402, 18.945], [6.785, 10.596, 18.945], [9.012, 12.192, 18.945], [6.77, 0.218, 20.965], [8.998, 1.815, 20.965], [6.221, 5.008, 20.965], [11.225, 3.411, 20.965], [8.448, 6.604, 20.965], [5.671, 9.797, 20.965], [10.675, 8.201, 20.965], [7.898, 11.394, 20.965], [10.126, 12.99, 20.965], [11.5, 1.016, 20.965], [6.496, 2.613, 20.965], [10.95, 5.806, 20.965], [8.723, 4.21, 20.965], [5.946, 7.402, 20.965], [10.4, 10.596, 20.965], [8.173, 8.999, 20.965], [5.396, 12.192, 20.965], [9.272, -0.58, 20.965]]}, "structure_relaxed_by_DFT": {"cell_angstrom": [[7.231, 0.0, 0.0], [-1.649, 14.369, 0.0], [0.0, 0.0, 26.465]], "elements": ["Mo", "Mo", "Si", "Si", "Mo", "Mo", "Mo", "Mo", "Si", "Si", "Mo", "Mo", "Si", "Si", "Mo", "Mo", "Mo", "Mo", "Si", "Si", "Mo", "Mo", "Mo", "Mo", "Si", "Si", "Mo", "Mo", "Si", "Si", "Mo", "Mo", "Mo", "Mo", "Si", "Si", "Mo", "Mo", "Mo", "Mo", "Si", "Si", "Mo", "Mo", "Si", "Si", "Mo", "Mo", "Mo", "Mo", "Si", "Si", "Mo", "Mo", "Mo", "Mo", "Si", "Si", "Mo", "Mo", "Si", "Si", "Mo", "Mo", "Al", "Al", "Al", "Al", "Al", "Al", "Al", "Al", "Al", "Ni", "Ni", "Ni", "Ni", "Ni", "Ni", "Ni", "Ni", "Ni", "Al", "Al", "Al", "Al", "Al", "Al", "Al", "Al", "Al", "Ni", "Ni", "Ni", "Ni", "Ni", "Ni", "Ni", "Ni", "Ni", "Al", "Al", "Al", "Al", "Al", "Al", "Al", "Al", "Al", "Ni", "Ni", "Ni", "Ni", "Ni", "Ni", "Ni", "Ni", "Ni", "Al", "Al", "Al", "Al", "Al", "Al", "Al", "Al", "Al", "Ni", "Ni", "Ni", "Ni", "Ni", "Ni", "Ni", "Ni", "Ni"], "positions_angstrom": [[0.215, 2.797, 5.5], [-0.61, 9.981, 5.5], [3.582, 5.387, 5.701], [2.758, 12.571, 5.701], [5.658, 6.907, 6.023], [4.833, 14.091, 6.023], [1.06, 5.315, 5.846], [0.235, 12.499, 5.846], [5.086, 1.884, 5.702], [4.262, 9.068, 5.702], [2.802, 2.996, 6.24], [1.978, 10.18, 6.24], [1.584, 0.743, 6.118], [0.76, 7.928, 6.118], [5.663, 4.274, 6.687], [4.839, 11.458, 6.687], [3.82, 0.226, 7.247], [2.996, 7.41, 7.247], [0.738, 3.684, 7.829], [-0.086, 10.868, 7.829], [6.723, 1.484, 7.934], [5.898, 8.668, 7.934], [0.332, 6.184, 8.036], [-0.492, 13.368, 8.036], [4.383, 2.569, 8.097], [3.559, 9.754, 8.097], [2.993, 4.809, 8.265], [2.168, 11.994, 8.265], [4.981, 6.298, 8.513], [4.156, 13.482, 8.513], [2.007, 1.771, 8.852], [1.182, 8.956, 8.852], [5.875, 4.117, 9.535], [5.068, 11.294, 9.503], [2.045, 6.795, 9.867], [1.224, 13.979, 9.89], [4.884, 1.097, 10.104], [4.04, 8.276, 10.114], [-0.502, 6.858, 10.346], [-1.317, 14.082, 10.306], [3.491, 3.31, 10.27], [2.659, 10.481, 10.281], [1.167, 4.412, 10.385], [0.355, 11.575, 10.398], [-0.081, 2.186, 10.578], [-0.915, 9.376, 10.581], [4.023, 5.704, 11.016], [3.232, 12.862, 10.952], [2.235, 1.602, 11.742], [1.367, 8.834, 11.769], [6.115, 5.225, 12.437], [5.447, 12.32, 12.092], [5.002, 2.89, 12.244], [4.186, 10.11, 12.209], [6.781, 0.497, 12.567], [5.877, 7.741, 12.534], [2.755, 4.046, 12.542], [2.012, 11.344, 12.623], [1.384, 6.185, 12.451], [0.576, 13.402, 12.475], [4.352, 0.392, 12.673], [3.421, 7.706, 12.819], [0.304, 3.216, 12.864], [-0.403, 10.42, 12.964], [5.536, 1.801, 14.715], [7.636, 3.424, 15.276], [4.828, 6.56, 14.783], [9.704, 5.012, 14.851], [7.172, 8.21, 14.737], [4.27, 11.378, 14.678], [9.386, 9.734, 14.605], [6.361, 13.044, 14.683], [10.348, 0.176, 14.861], [5.507, -0.585, 14.758], [8.168, 1.116, 14.592], [5.22, 4.148, 14.73], [10.269, 2.683, 14.4], [7.172, 5.775, 14.535], [4.662, 8.983, 14.71], [9.532, 7.36, 14.824], [6.766, 10.649, 15.226], [8.838, 12.104, 14.815], [6.793, 0.256, 16.726], [9.078, 1.78, 16.821], [6.176, 5.042, 16.838], [11.233, 3.387, 16.734], [8.401, 6.562, 16.812], [5.568, 9.78, 16.933], [10.67, 8.186, 16.807], [7.964, 11.399, 16.979], [10.121, 12.974, 16.818], [11.556, 0.99, 16.806], [6.366, 2.634, 16.996], [10.956, 5.795, 16.819], [8.865, 4.171, 17.028], [5.948, 7.422, 16.819], [10.371, 10.59, 16.756], [8.227, 8.963, 16.798], [5.355, 12.213, 16.826], [9.198, -0.59, 16.829], [5.379, 1.813, 18.901], [7.606, 3.41, 18.901], [4.829, 6.603, 18.901], [9.834, 5.006, 18.901], [7.057, 8.199, 18.901], [4.28, 11.392, 18.901], [9.284, 9.796, 18.901], [6.507, 12.989, 18.901], [10.383, 0.217, 18.901], [5.654, -0.582, 18.901], [7.881, 1.015, 18.901], [5.104, 4.208, 18.901], [10.108, 2.611, 18.901], [7.331, 5.804, 18.901], [4.554, 8.997, 18.901], [9.559, 7.401, 18.901], [6.782, 10.594, 18.901], [9.009, 12.19, 18.901], [6.768, 0.217, 20.922], [8.995, 1.813, 20.922], [6.218, 5.006, 20.922], [11.222, 3.41, 20.922], [8.445, 6.603, 20.922], [5.668, 9.796, 20.922], [10.672, 8.199, 20.922], [7.895, 11.392, 20.922], [10.123, 12.989, 20.922], [11.497, 1.015, 20.922], [6.493, 2.611, 20.922], [10.947, 5.804, 20.922], [8.72, 4.208, 20.922], [5.943, 7.401, 20.922], [10.398, 10.594, 20.922], [8.17, 8.997, 20.922], [5.393, 12.19, 20.922], [9.27, -0.582, 20.922]]}, "run_times": ["search of a film's placings with PET-MAD (136 atoms): 116 s on 16 vCPUs (AMD EPYC).", "r²SCAN+rVV10 relaxation of a slab, 5 runs (64 to 136 atoms): 52 to 550 s each on 16 vCPUs (AMD EPYC, Intel Xeon)."]}